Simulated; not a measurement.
{"formula": "Sr2CoMoO6", "space_group": "C2/m", "property": "core-level binding energy in X-ray photoemission", "of": {"line": "Sr 3d5/2"}, "method": {"name": "r²SCAN+U (U = 2.3 eV on Co and 2.7 eV on Mo) without the valence electrons' spin–orbit coupling, with a core electron taken out of one atom in a supercell of 60 atoms, and the valence electrons relaxed (ΔSCF)", "program": "dft", "known_error": "We have set no line with a U against a measurement. Without one, r²SCAN's own energies in crystals with a gap were usually too high, by up to 1.3 eV for a 1s line and 3.8 for others."}, "notes": ["The spins were started in the crystal's antiferromagnetic order.", "Counted from the valence band's top, an energy tells as much of that top as of the atom's charge, and a spectrum that is counted from the Fermi level would lie higher.", "The energies are the calculation's own, with no measured line to set their scale. In the supercell, the DFT code's search for a lower state of the electrons was off. Satellites, vibrations and surfaces are left out.", "The remaining notes are on the crystal's structure and ground state.", "In our tests on oxides, the gap in r²SCAN with a U missed measured ones by 0.5 eV on average, and was about as often too wide as too narrow.", "r²SCAN+U can choose the wrong magnetic order, or give one to a crystal that really has none.", "With a U, an order of the d orbitals can distort a crystal far more than it really does."], "structure": {"cell": {"a": 9.689, "b": 5.58, "c": 5.632, "beta": 125.52}, "sites": [["Sr", "4i", 0.2512, 0, 0.7553], ["Co", "2a", 0, 0, 0], ["Mo", "2d", 0, 0.5, 0.5], ["O", "4i", 0.2602, 0, 0.3149], ["O", "8j", 0.0289, 0.2593, 0.7677]], "relaxed_in": "r²SCAN+U (U = 2.3 eV on Co and 2.7 eV on Mo)", "starting_structure": "a calculated one from the Materials Project"}, "values": {"binding_energy_from_the_valence_band_top_eV": 132.42, "counted_from": "the valence band's top"}, "ground_state": {"method": "r²SCAN+U", "program": "dft", "energy_above_hull_meV_per_atom": 0, "magnetic_order": "antiferromagnetic"}, "notes_on_the_results": {"notes": ["The same calculation in plain r²SCAN gives 133.18 eV.", "The hole leaves the supercell charged. The DFT code adds 0.39 eV for its periodic images, with the electrons' permittivity of 5.9 that it gives in PBEsol+U.", "The remaining notes are on the crystal's structure and ground state.", "The crystal's relaxation began in space group Fm-3m with 10 atoms in the primitive cell, and didn't keep that symmetry."]}, "run_times": {"this_property": ["r²SCAN+U single point (20 atoms, 36 k-points, spin-polarised): 18 s on 4 vCPUs (AMD EPYC).", "PBEsol+U DFPT permittivity and Born charges with their ground state (20 atoms, 72 k-points, further k-points of its own for the field's response, spin-polarised): 3.2 min on 16 vCPUs (AMD EPYC).", "pydefect, image-charge correction: 2 s on 4 vCPUs (Intel Xeon).", "r²SCAN+U ΔSCF core-level binding energy from a ground state and a core-hole run (60 atoms, 12 k-points, spin-polarised): 3.1 min on 16 vCPUs (AMD EPYC).", "r²SCAN single point (20 atoms, 36 k-points, spin-polarised): 33 s on 4 vCPUs (AMD EPYC).", "r²SCAN ΔSCF core-level binding energy from a ground state and a core-hole run (60 atoms, 12 k-points, spin-polarised): 3.7 min on 16 vCPUs (AMD EPYC).", "Together these used 2.8 vCPU-hours."]}}